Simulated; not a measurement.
{"material": "amorphous SiO₂/largely crystalline HfO₂ with an oxide layer of 75% La and 25% Mg", "family": "dipole layers between amorphous silica and largely crystalline hafnia", "design": {"dopant": "La", "codopant": "Mg", "share": 25}, "added_cations_1e14_per_cm2": {"La": 5.44, "Mg": 1.81}, "method": "Learned potentials made this structure. NEP89 quenched the two films, and PET-MAD relaxed them, and then, with every mass set to 25 u, melted the middle of the stack at 5000 K, held it at 3200 K for 4.5 ps, cooled it to 1400 K in 9 ps and then to 100 K, and relaxed it. r²SCAN at 500 eV (PAW, Γ point, dipole correction) then relaxed it for up to 12 steps, towards 0.12 eV/Å. Atoms tagged 0 stayed where the potentials put them, and those tagged 2 moved as one body. The undoped stacks' and crystalline oxides' values were calculated beforehand in the DFT code, with the same PAW files. A threshold shift is the vacuum step of a blank, which is the same stack with a layer of HfO₂, less this stack's.", "check_against_measurements": "This method missed its check: for six elements, differences between mean shifts were 0.32 V off, where 0.25 was allowed and predicting no change gives 0.44. That supports a large change's direction, and not its size. The other quantities are unchecked.", "limits": "There is no silicon channel, gate metal or fixed charge, and the layer was put at the interface by hand. The potentials have no explicit long-range electrostatics. PET-MAD's energies favour large dipoles more than r²SCAN's do, so it probably exaggerates differences between layers. The slab's free faces can set its gap. The melt's height is fixed by an assumed volume for each oxide, which the added thickness mostly repeats.", "note": "This is one small glass. Its step scatters from glass to glass by 0.6 to 1.2 V, depending on the layer, so only the mean of many is a prediction. A state's shares are as the DFT code divides it among the atoms, and another division would give other shares.", "zero_of_the_shifts": "The blank only adds HfO₂ to HfO₂, which should shift nothing, yet its vacuum step lies 0.26 ± 0.05 V from that of the stack with no layer, for an unknown cause. So the zero of these shifts is unsure by about that much, and those from the blank were mostly more negative than the measured ones.", "threshold_shift_of_all_cells_V": {"mean": -0.544, "standard_error": 0.069, "cells": 126, "mean_from_the_stack_with_no_layer": -0.279}, "r2SCAN": {"vacuum_step_hafnia_less_silica_eV": -1.204, "slab_gap_eV": 4.15, "highest_filled_state_shares": {"O": 0.95, "Si": 0.0, "Hf": 0.03, "La": 0.02, "Mg": 0.0}, "lowest_empty_state_shares": {"O": 0.41, "Si": 0.0, "Hf": 0.55, "La": 0.04, "Mg": 0.0}, "threshold_shift_V": 0.288, "largest_force_left_eV_per_angstrom": 0.56, "dopants": {"La": {"effective_coordination_number": 5.42, "oxygen_bond_angstrom": 2.441, "share_of_its_oxygens_on_Si": 0.48, "share_of_its_oxygens_on_Hf": 0.74}, "Mg": {"effective_coordination_number": 4.14, "oxygen_bond_angstrom": 1.979, "share_of_its_oxygens_on_Si": 0.71, "share_of_its_oxygens_on_Hf": 0.29}}, "Si_O_Si_bridges": 39, "oxygens_on_one_Si": 18, "O_O_bonds": 0}, "structure_from_the_learned_potentials": {"cell_angstrom": [10.5, 10.5, 30.0], "elements": "O O O O O O O O O O Si O O Si O Si O Si Si Si O O Si O Si Si O O O O O O O O O Si Si Si Si O O O O Si Si Si Si O O O O O O Si O Si Si Si O Si Si O O O Si O O O O O O O O O Hf O O Hf O O O O Hf Hf O Hf Hf O O O O O O O Hf Hf Hf O O O Hf O O O O Hf O O O O O Hf Hf O O O O Hf O O O Hf Hf O O Hf Hf O O O Hf O Hf O O Hf Hf O Hf O Hf O O O O O O La O O Mg O O La Mg O La O O La O La La", "tags": "1111110101100110011011001100011111101000000011001010110101000101010000002122121222221111211211111221122111122212122222112121221122222111112122111111111111111111111", "positions_angstrom": [[2.074, 4.748, 12.443], [4.846, 4.402, 12.469], [9.907, 0.065, 11.368], [1.644, 0.503, 10.135], [1.937, 3.71, 16.796], [3.444, 4.727, 15.0], [4.453, 9.65, 7.179], [9.073, 6.229, 17.203], [8.537, 1.467, 6.731], [8.778, 6.786, 11.345], [3.458, 4.405, 11.646], [7.376, 3.233, 5.418], [0.946, 4.693, 7.42], [5.46, 7.667, 12.888], [5.911, 0.122, 11.028], [6.876, 3.673, 9.341], [5.668, 2.308, 6.943], [6.217, 0.098, 12.635], [1.927, 2.079, 10.598], [7.638, 4.477, 6.459], [7.573, 4.631, 10.45], [6.97, 2.126, 9.829], [7.037, 1.801, 6.203], [3.736, 7.984, 9.238], [4.486, 5.985, 15.232], [0.124, 10.39, 9.877], [4.227, 7.091, 6.832], [0.634, 2.072, 7.011], [2.06, 8.692, 7.313], [6.904, 6.951, 13.22], [3.272, 2.809, 11.118], [3.655, 5.507, 10.397], [7.717, 10.299, 13.159], [0.879, 2.219, 11.863], [10.151, 4.565, 11.154], [10.15, 5.696, 7.443], [8.493, 6.679, 12.966], [1.544, 3.213, 7.749], [5.978, 0.838, 9.59], [6.539, 0.26, 5.826], [0.088, 8.867, 9.145], [5.784, 6.479, 8.808], [7.687, 3.846, 7.957], [4.573, 2.698, 8.068], [8.053, 2.969, 17.319], [4.588, 6.769, 9.949], [0.469, 8.68, 7.563], [9.09, 5.178, 6.318], [9.637, 3.242, 17.063], [5.279, 3.87, 8.983], [5.976, 1.525, 13.401], [10.352, 9.984, 6.787], [1.408, 2.887, 14.396], [10.214, 1.306, 12.582], [9.738, 0.863, 8.918], [1.95, 4.156, 15.248], [5.798, 6.813, 7.201], [9.041, 5.436, 10.438], [4.536, 1.378, 9.024], [9.944, 0.983, 7.317], [3.575, 8.362, 7.649], [7.271, 2.837, 15.89], [6.461, 5.6, 6.372], [1.54, 6.694, 17.512], [6.073, 9.755, 7.042], [5.203, 7.375, 11.319], [9.519, 5.755, 8.936], [6.605, 8.215, 6.89], [3.15, 3.108, 7.408], [6.627, 10.364, 8.458], [1.504, 2.949, 9.336], [10.481, 7.232, 7.046], [4.604, 1.112, 22.765], [2.776, 2.575, 20.699], [1.102, 7.833, 24.155], [1.099, 9.087, 22.572], [9.349, 2.503, 20.402], [6.351, 5.248, 23.054], [4.225, 6.833, 16.592], [1.104, 6.361, 22.767], [6.35, 3.874, 24.525], [8.098, 9.089, 22.572], [9.852, 5.25, 23.054], [4.604, 2.581, 24.156], [8.852, 5.177, 13.454], [0.816, 3.363, 20.45], [7.963, 1.079, 20.16], [9.778, 4.939, 20.985], [8.101, 6.364, 22.764], [1.027, 4.759, 19.062], [5.896, 5.205, 15.443], [1.105, 3.836, 22.575], [6.392, 7.681, 19.989], [3.195, 7.733, 19.708], [0.205, 5.149, 17.208], [0.86, 9.089, 20.444], [2.749, 1.074, 19.236], [2.854, 1.434, 24.582], [2.851, 3.875, 24.533], [9.25, 2.532, 13.028], [8.001, 4.119, 20.473], [9.847, 1.435, 24.582], [2.854, 6.685, 24.582], [2.863, 0.934, 17.1], [1.483, 9.814, 18.773], [0.207, 4.146, 13.013], [0.686, 5.198, 15.062], [6.351, 9.125, 24.53], [8.102, 1.117, 22.756], [4.602, 6.364, 22.763], [4.908, 9.773, 18.592], [9.849, 10.499, 23.055], [4.624, 3.613, 20.406], [6.35, 6.682, 24.581], [9.852, 6.685, 24.58], [4.608, 9.088, 22.57], [4.599, 3.836, 22.574], [2.851, 10.499, 23.054], [6.623, 2.52, 20.584], [1.004, 1.944, 18.997], [1.101, 1.112, 22.772], [4.749, 8.919, 20.347], [4.603, 7.833, 24.154], [9.764, 10.294, 20.95], [2.852, 9.126, 24.523], [8.102, 2.583, 24.151], [6.805, 10.1, 17.415], [4.456, 4.845, 18.701], [8.102, 3.841, 22.569], [6.356, 1.432, 24.579], [8.101, 7.833, 24.156], [9.85, 3.876, 24.526], [6.354, 10.496, 23.054], [6.272, 5.043, 20.929], [5.706, 0.591, 16.123], [2.778, 5.886, 19.029], [8.123, 8.519, 20.553], [2.938, 10.204, 20.878], [1.102, 2.585, 24.159], [7.572, 4.153, 18.384], [2.853, 5.247, 23.059], [9.847, 9.126, 24.527], [9.929, 7.758, 20.181], [6.511, 10.21, 20.975], [7.041, 8.238, 16.848], [4.424, 6.987, 13.94], [8.122, 9.775, 19.035], [9.46, 8.314, 16.156], [8.469, 10.457, 16.181], [0.918, 9.475, 16.095], [9.391, 9.455, 12.964], [4.489, 2.173, 18.903], [7.66, 1.601, 18.183], [4.554, 2.493, 16.686], [7.324, 0.962, 14.903], [5.372, 9.268, 13.145], [6.717, 3.854, 13.497], [9.363, 7.762, 13.768], [0.018, 0.341, 13.806], [0.62, 1.283, 16.328], [2.987, 5.112, 20.894], [6.472, 6.242, 17.701], [2.844, 8.868, 17.024]]}, "structure_after_r2SCAN": {"cell_angstrom": [10.5, 10.5, 30.0], "elements": "O O O O O O O O O O Si O O Si O Si O Si Si Si O O Si O Si Si O O O O O O O O O Si Si Si Si O O O O Si Si Si Si O O O O O O Si O Si Si Si O Si Si O O O Si O O O O O O O O O Hf O O Hf O O O O Hf Hf O Hf Hf O O O O O O O Hf Hf Hf O O O Hf O O O O Hf O O O O O Hf Hf O O O O Hf O O O Hf Hf O O Hf Hf O O O Hf O Hf O O Hf Hf O Hf O Hf O O O O O O La O O Mg O O La Mg O La O O La O La La", "tags": "1111110101100110011011001100011111101000000011001010110101000101010000002122121222221111211211111221122111122212122222112121221122222111112122111111111111111111111", "positions_angstrom": [[2.138, 4.584, 12.308], [4.976, 4.277, 12.194], [9.925, -0.091, 11.338], [1.666, 0.428, 10.02], [2.394, 3.292, 16.464], [3.665, 4.372, 14.569], [4.453, 9.65, 7.179], [9.278, 5.59, 16.966], [8.537, 1.467, 6.731], [8.905, 6.685, 11.386], [3.526, 4.286, 11.491], [7.376, 3.233, 5.418], [0.946, 4.693, 7.42], [5.568, 7.484, 12.868], [5.825, 0.028, 10.962], [6.876, 3.673, 9.341], [5.668, 2.308, 6.943], [6.169, -0.084, 12.544], [1.959, 1.979, 10.514], [7.638, 4.477, 6.459], [7.601, 4.6, 10.456], [6.957, 2.128, 9.874], [7.037, 1.801, 6.203], [3.736, 7.984, 9.238], [4.715, 5.504, 15.04], [0.116, 10.346, 9.858], [4.227, 7.091, 6.832], [0.634, 2.072, 7.011], [2.06, 8.692, 7.313], [7.033, 6.857, 13.174], [3.318, 2.674, 11.026], [3.603, 5.45, 10.277], [7.715, 10.148, 12.926], [0.871, 2.07, 11.741], [10.184, 4.404, 11.047], [10.15, 5.696, 7.443], [8.621, 6.507, 13.002], [1.544, 3.213, 7.749], [5.978, 0.838, 9.59], [6.539, 0.26, 5.826], [0.088, 8.867, 9.145], [5.784, 6.479, 8.808], [7.687, 3.846, 7.957], [4.573, 2.698, 8.068], [8.431, 2.276, 16.947], [4.561, 6.723, 9.922], [0.469, 8.68, 7.563], [9.09, 5.178, 6.318], [9.986, 2.65, 16.628], [5.279, 3.87, 8.983], [5.913, 1.309, 13.355], [10.352, 9.984, 6.787], [1.668, 2.491, 14.105], [10.199, 1.128, 12.437], [9.738, 0.863, 8.918], [2.236, 3.738, 14.919], [5.798, 6.813, 7.201], [9.095, 5.379, 10.432], [4.536, 1.378, 9.024], [9.944, 0.983, 7.317], [3.575, 8.362, 7.649], [7.51, 2.3, 15.614], [6.461, 5.6, 6.372], [1.714, 6.153, 17.186], [6.073, 9.755, 7.042], [5.197, 7.212, 11.328], [9.519, 5.755, 8.936], [6.605, 8.215, 6.89], [3.15, 3.108, 7.408], [6.627, 10.364, 8.458], [1.504, 2.949, 9.336], [10.481, 7.232, 7.046], [5.008, 0.201, 22.273], [3.191, 1.68, 20.252], [1.505, 6.922, 23.663], [1.503, 8.176, 22.08], [9.842, 1.656, 19.929], [6.754, 4.337, 22.562], [4.363, 6.074, 16.533], [1.508, 5.45, 22.275], [6.754, 2.963, 24.033], [8.502, 8.178, 22.08], [10.255, 4.339, 22.563], [5.007, 1.67, 23.664], [8.947, 4.957, 13.374], [1.272, 2.572, 19.958], [8.488, 0.216, 19.671], [10.184, 4.091, 20.512], [8.505, 5.453, 22.273], [1.409, 4.064, 18.638], [6.118, 4.716, 15.125], [1.508, 2.924, 22.083], [6.742, 6.882, 19.521], [3.389, 6.884, 19.431], [0.429, 4.581, 16.912], [1.439, 8.04, 19.909], [3.19, 0.237, 18.773], [3.257, 0.523, 24.09], [3.255, 2.964, 24.041], [9.228, 2.351, 12.851], [8.413, 3.229, 20.037], [10.25, 0.524, 24.09], [3.257, 5.774, 24.091], [3.228, 0.263, 16.622], [1.852, 9.014, 18.307], [0.301, 3.931, 12.854], [0.917, 4.754, 14.852], [6.754, 8.214, 24.038], [8.506, 0.206, 22.264], [5.005, 5.452, 22.271], [5.084, 8.993, 18.171], [10.253, 9.588, 22.564], [5.002, 2.783, 19.913], [6.754, 5.772, 24.09], [10.255, 5.774, 24.089], [5.011, 8.177, 22.078], [5.002, 2.925, 22.082], [3.255, 9.588, 22.563], [7.116, 1.612, 20.105], [1.476, 1.217, 18.457], [1.504, 0.201, 22.28], [5.082, 8.067, 19.901], [5.007, 6.922, 23.662], [10.106, 9.36, 20.463], [3.255, 8.215, 24.032], [8.505, 1.672, 23.659], [7.008, 9.338, 17.002], [4.853, 3.96, 18.19], [8.505, 2.93, 22.077], [6.76, 0.521, 24.087], [8.504, 6.922, 23.664], [10.254, 2.966, 24.034], [6.757, 9.585, 22.562], [6.669, 4.166, 20.448], [5.943, -0.03, 15.826], [3.157, 5.103, 18.424], [8.555, 7.707, 20.054], [3.346, 9.344, 20.418], [1.505, 1.674, 23.667], [7.947, 3.396, 18.027], [3.256, 4.336, 22.567], [10.25, 8.215, 24.035], [10.325, 6.916, 19.623], [6.96, 9.338, 20.456], [7.132, 7.51, 16.443], [4.607, 6.782, 14.01], [8.539, 8.902, 18.434], [9.872, 7.808, 16.332], [8.61, 9.668, 15.605], [1.223, 8.938, 15.582], [9.354, 9.322, 13.499], [4.919, 1.337, 18.453], [8.22, 0.821, 17.702], [4.87, 1.935, 16.266], [7.476, 0.552, 14.699], [5.372, 9.081, 13.101], [6.893, 3.538, 13.137], [9.564, 7.465, 13.864], [0.069, 0.292, 13.736], [1.054, 0.824, 15.953], [3.391, 4.22, 20.34], [6.841, 5.483, 17.389], [3.161, 8.282, 16.369]]}, "run_times": ["melt and quench of 2 cells with the learned potential PET-MAD, 64 runs (163 atoms): 2,056 to 5,463 s each on 4 vCPUs (AMD EPYC, Intel Xeon).", "r²SCAN relaxation, 126 runs (163 atoms): 130 to 1,142 s each on 16 vCPUs (AMD EPYC, Intel Xeon).", "HSE06 single point, 4 runs (163 atoms): 418 to 1,018 s each on 16 vCPUs (AMD EPYC, Intel Xeon)."]}